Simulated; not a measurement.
{"subject": "A step of wet etching: the Si–N bond of Si(OH)₃–N(SiH₃)₂, attacked in water by HF with H₃PO₄, with 3 further water molecules", "context": "The cluster is a free molecule that stands for one site of silicon nitride, with no lattice to hold it. The etchant is met in hot phosphoric acid with a fluoride. Clusters and etchants are crossed systematically, so this needn't be a workable etch, and one step's rate isn't a film's etch rate.", "cluster_smiles": "O[Si:1](O)(O)[N:2]([SiH3])[SiH3]", "etchant_smiles": "[FH:3].OP(O)(O)=O", "numbered_atoms": "1 is the centre, 2 leaves it, and 3 or an atom like it attacks. Protons on N, O, S and halogens are free to move, so the names are of the starting forms.", "total_charge": 0, "method": {"search": "A learned potential (OrbMol-v2), with a correction for the solvent that we fitted to DFT, searched at random for the complexes, intermediates and saddles, with protons passing directly or by way of the other molecules. It kept only paths on which the named etchant breaks the named bond, though a water may bind the centre too, and which leave the cluster's other bonds whole. So an attack by another of the molecules, on another bond or on a capping group may be faster. Most of that search ran on a quicker network that we taught to copy the potential, which then refined the lowest. All structures are closed shells, so no path by way of radicals, or of the solid's own electrons and holes, was searched.", "structures_and_vibrations": "B3LYP-D4 in PySCF, in a C-PCM continuum of water with SMD's radii (but at least 2 Å for metals), then converged the lowest candidates, followed each saddle downhill to both its ends by relaxations in short steps, and gave the vibrations, by differences of its forces. Its basis is def2-SVP on H to F, and def2-TZVP on heavier atoms without the main groups' f functions, with diffuse functions on N, chalcogens and halogens. Every structure, vibration and energy here is from DFT or beyond. ", "energies": "Final energies are single points by PySCF, in the def2-TZVPD basis with density fitting, in SMD's continuum of water at 25 °C, with SMD18's radii for Br and I and at least 2 Å for each metal. Elements past Kr have def2's scalar-relativistic core potentials, and there is no other relativity, no spin–orbit coupling and no counterpoise correction. The second continuum is C-PCM, with 1.2 times the van der Waals radii (1.32 Å for H, and at least 2.4 Å for metals) and no surface tensions. The values in a vacuum are on the same structures. There most ions with two or more negative charges don't bind their last electrons, which only the basis holds in. CCSD(T) is a composite estimate of its basis limit in a vacuum, with ωB97M-V's solvation energy added: Hartree–Fock in quadruple zeta, MP2's correlation extrapolated from triple and quadruple zeta (both by PySCF), and Psi4's DLPNO-CCSD(T) less its local MP2 in triple zeta, with its normal cut-offs, but for a tight one on pairs and looser ones on triples. The bases are jun-cc-pV(n+d)Z for H, B to F and Al to Cl, cc-pwCVnZ for the d block, and aug-cc-pwCVnZ less its highest diffuse shell for the heavier p block, with core potentials from Cu on. The d block's outer cores and the heavier p block's d shells are correlated, and other cores are frozen. On 14 small reactions of ours, the local approximation was 0.014 eV (0.6% of their mean size) from canonical CCSD(T) on average, and at most 0.04 eV (3%), and bound every complex a little too weakly.", "charges_and_bond_orders": "Charges, Wiberg's bond orders (both in intrinsic atomic orbitals) and frontier levels are ωB97M-V's in SMD. Atoms are numbered by their lines in that point's own structure, and angles are in degrees.", "free_energies": "A free energy adds to each method's energy the zero-point and thermal terms of a rigid rotor and harmonic oscillator, with Grimme's free-rotor entropy for soft modes, at 1 mol/L. Each state is the lowest arrangement that was found for it, with no symmetry number or entropy of conformers, so values are for one bond. Changes of conformer and of hydrogen bonds, the moves of protons away from an intermediate's centre or within the reactants' and products' complexes, and a metal's uptake of water are all taken to be fast.", "barriers_and_rates": "The barrier is the largest rise in free energy along the path, from the separate reactants, their complex, or any intermediate that is reached before that rise's top. B3LYP-D4, with estimated thermal terms, judges which minima off the path are so reached. But where such a minimum seemed deep enough to raise the barrier, and its way in lay within about 30 kJ/mol of that top, ωB97M-V at 25 °C settles it for all methods. Every method's barrier is along the path that is lowest by ωB97M-V, which needn't be its own lowest. Rates are Eyring's, with no tunnelling or recrossing. The continuum is that of pure water at 25 °C at every temperature, which is a rough stand-in for a hot or concentrated bath, and its own entropy is counted in the energy. Bringing molecules together costs a gas's entropy here, so a barrier from the separate reactants probably grows too fast with temperature, by roughly 15 kJ/mol in 100 K, and these rates give no reliable activation energy."}, "known_errors": "These calculations missed their check against measurements, in every method. On 31 measured rates of molecules in water, ωB97M-V's barriers are 13 kJ/mol (17%) off on average, which is over a hundredfold in rate. It orders 49 of 53 clearly different pairs of molecules' rates rightly, but its differences are about as far off as the measured ones are large. Against 19 etch rates of Si, Ge and their compounds, each taken as one site's barrier, it's 27 kJ/mol (30%) off, and orders only 16 of 21 clear pairs rightly, so it doesn't predict selectivities. Its 22 activation energies are 30 kJ/mol (51%) too low on average. No molecule tested an oxidation, fluoride's attack on Si, or any bond of Si or Ge but Si–O, and nothing tested HfO₂, ZrO₂, a low-k film or any III–V compound but AlN. For Si–N bonds, ωB97M-V's barriers are 38 kJ/mol (40%) too low on average against six etch rates of silicon nitride, and they wrongly make it faster than silica in dilute HF. In our own tests, three new searches in place of the one, with an earlier and less thorough way of following them up, moved 102 barriers by 4 kJ/mol (6%) on average, 13 of them by over 10, and by at most 26. Converging and vibrating the structures again in a triple-zeta basis on every atom moved 21 smaller cases' barriers by 1.2 kJ/mol (1.4%) on average, and by at most 4. The forces leave out the grid's response. Adding it, on a finer grid, moved 34 structures' free energies by 0.3 kJ/mol on average (0.4% of a typical barrier), and by at most 3.", "separate_reactants": {"about": "The zero of every level is the cluster alone at 1 mol/L, and the etchant together with its waters at 1 mol/L, each in the continuum. That leaves out the coming together of HF and H₃PO₄ from a dilute bath, whose free energy is +3 kJ/mol by ωB97M-V at 1 mol/L, from three waters round each.", "cluster": {"centre": "Si2", "centre's_charge": 1.9, "centre's_neighbours": [{"atoms": "Si2–N5", "group": "N(Si)(Si), which leaves", "length_ang": 1.715, "bond_order": 0.74, "charge": -1.35, "hydrogen_bonds_accepted": 0}, {"atoms": "Si2–O1", "group": "OH", "length_ang": 1.641, "bond_order": 0.75, "charge": -0.9, "hydrogen_bonds_accepted": 0, "angle_from_the_leaving_atom": 103}, {"atoms": "Si2–O3", "group": "OH", "length_ang": 1.64, "bond_order": 0.75, "charge": -0.91, "hydrogen_bonds_accepted": 0, "angle_from_the_leaving_atom": 114}, {"atoms": "Si2–O4", "group": "OH", "length_ang": 1.64, "bond_order": 0.75, "charge": -0.91, "hydrogen_bonds_accepted": 0, "angle_from_the_leaving_atom": 114}], "highest_filled_eV": -9.952, "lowest_empty_eV": 0.668}, "etchant_with_its_waters": {"molecules": "H₃PO₄ + HF + 3 H₂O", "highest_filled_eV": -11.449}}, "mechanism": "associative: the centre takes a new group, and the bond breaks afterwards", "lowest_path_found": [{"point": "the reactants' complex", "molecules": "Si₃H₉NO₃ + H₃PO₄ + F⁻ + H₃O⁺ + 2 H₂O", "free_energy_at_25_C_kJ_per_mol": {"ωB97M-V": 23.6, "PBE0-D3(BJ)": 12.9, "r²SCAN-D4": 9.9, "LC-ωPBE-D3(BJ)": 20.3, "ωB97M-V in C-PCM": 27.5}, "energy_without_thermal_terms_by_ωB97M-V_kJ_per_mol": -47.1, "centre": "Si2", "centre's_charge": 1.88, "centre's_neighbours": [{"atoms": "Si2–N5", "group": "N(Si)(Si), which leaves", "length_ang": 1.715, "bond_order": 0.75, "charge": -1.35, "hydrogen_bonds_accepted": 0}, {"atoms": "Si2–O1", "group": "OH", "length_ang": 1.657, "bond_order": 0.69, "charge": -0.87, "hydrogen_bonds_accepted": 1, "angle_from_the_leaving_atom": 113}, {"atoms": "Si2–O3", "group": "OH", "length_ang": 1.625, "bond_order": 0.79, "charge": -0.93, "hydrogen_bonds_accepted": 0, "angle_from_the_leaving_atom": 105}, {"atoms": "Si2–O4", "group": "OH", "length_ang": 1.637, "bond_order": 0.76, "charge": -0.92, "hydrogen_bonds_accepted": 0, "angle_from_the_leaving_atom": 109}]}, {"point": "saddle 1", "what": "Between the two ends of its descents, Si2–F8 forms.", "unstable_mode_per_cm": "144i", "that_mode_mostly_changes": ["Si2–F8"], "free_energy_at_25_C_kJ_per_mol": {"ωB97M-V": 58.1, "PBE0-D3(BJ)": 57.2, "r²SCAN-D4": 51.1, "LC-ωPBE-D3(BJ)": 59.3, "ωB97M-V in C-PCM": 62.8}, "energy_without_thermal_terms_by_ωB97M-V_kJ_per_mol": -20.3, "centre": "Si2", "centre's_charge": 1.86, "centre's_neighbours": [{"atoms": "Si2–N5", "group": "N(Si)(Si), which leaves", "length_ang": 1.762, "bond_order": 0.67, "charge": -1.34, "hydrogen_bonds_accepted": 0}, {"atoms": "Si2–O1", "group": "OH", "length_ang": 1.679, "bond_order": 0.66, "charge": -0.84, "hydrogen_bonds_accepted": 1, "angle_from_the_leaving_atom": 97}, {"atoms": "Si2–O3", "group": "OH", "length_ang": 1.667, "bond_order": 0.69, "charge": -0.86, "hydrogen_bonds_accepted": 1, "angle_from_the_leaving_atom": 97}, {"atoms": "Si2–O4", "group": "OH", "length_ang": 1.652, "bond_order": 0.75, "charge": -0.9, "hydrogen_bonds_accepted": 0, "angle_from_the_leaving_atom": 101}, {"atoms": "Si2–F8", "group": "F", "length_ang": 2.115, "bond_order": 0.26, "charge": -0.65, "hydrogen_bonds_accepted": 1, "angle_from_the_leaving_atom": 177}]}, {"point": "intermediate 1", "what": "an adduct", "molecules": "Si₃H₉NO₃F⁻ + H₃PO₄ + H₃O⁺ + 2 H₂O", "free_energy_at_25_C_kJ_per_mol": {"ωB97M-V": 39.1, "PBE0-D3(BJ)": 37.0, "r²SCAN-D4": 29.5, "LC-ωPBE-D3(BJ)": 38.9, "ωB97M-V in C-PCM": 40.9}, "energy_without_thermal_terms_by_ωB97M-V_kJ_per_mol": -38.3, "centre": "Si2", "centre's_charge": 1.86, "centre's_neighbours": [{"atoms": "Si2–N5", "group": "N(Si)(Si), which leaves", "length_ang": 1.746, "bond_order": 0.73, "charge": -1.32, "hydrogen_bonds_accepted": 0}, {"atoms": "Si2–O1", "group": "OH", "length_ang": 1.706, "bond_order": 0.63, "charge": -0.84, "hydrogen_bonds_accepted": 2, "angle_from_the_leaving_atom": 121}, {"atoms": "Si2–O3", "group": "OH", "length_ang": 1.701, "bond_order": 0.66, "charge": -0.85, "hydrogen_bonds_accepted": 1, "angle_from_the_leaving_atom": 123}, {"atoms": "Si2–O4", "group": "OH", "length_ang": 1.769, "bond_order": 0.52, "charge": -0.83, "hydrogen_bonds_accepted": 1, "angle_from_the_leaving_atom": 93}, {"atoms": "Si2–F8", "group": "F", "length_ang": 1.736, "bond_order": 0.47, "charge": -0.63, "hydrogen_bonds_accepted": 0, "angle_from_the_leaving_atom": 91}]}, {"point": "saddle 2", "what": "Between the two ends of its descents, H29 moves from O14 to O4 and H30 moves from O11 to O14.", "unstable_mode_per_cm": "580i", "that_mode_mostly_changes": ["O14–H30", "O11–H30"], "free_energy_at_25_C_kJ_per_mol": {"ωB97M-V": 42.1, "PBE0-D3(BJ)": 36.3, "r²SCAN-D4": 25.4, "LC-ωPBE-D3(BJ)": 40.6, "ωB97M-V in C-PCM": 48.3}, "energy_without_thermal_terms_by_ωB97M-V_kJ_per_mol": -32.4, "centre": "Si2", "centre's_charge": 1.87, "centre's_neighbours": [{"atoms": "Si2–N5", "group": "N(Si)(Si), which leaves", "length_ang": 1.753, "bond_order": 0.71, "charge": -1.33, "hydrogen_bonds_accepted": 0}, {"atoms": "Si2–O1", "group": "OH", "length_ang": 1.699, "bond_order": 0.65, "charge": -0.85, "hydrogen_bonds_accepted": 1, "angle_from_the_leaving_atom": 119}, {"atoms": "Si2–O3", "group": "OH", "length_ang": 1.704, "bond_order": 0.65, "charge": -0.85, "hydrogen_bonds_accepted": 1, "angle_from_the_leaving_atom": 120}, {"atoms": "Si2–O4", "group": "OH", "length_ang": 1.75, "bond_order": 0.54, "charge": -0.86, "hydrogen_bonds_accepted": 1, "angle_from_the_leaving_atom": 94}, {"atoms": "Si2–F8", "group": "F", "length_ang": 1.747, "bond_order": 0.46, "charge": -0.64, "hydrogen_bonds_accepted": 0, "angle_from_the_leaving_atom": 90}], "other_changing_bonds": [{"atoms": "O4–H29", "length_ang": 1.539, "bond_order": 0.17}, {"atoms": "O11–H30", "length_ang": 1.171, "bond_order": 0.45}, {"atoms": "O14–H29", "length_ang": 1.022, "bond_order": 0.66}, {"atoms": "O14–H30", "length_ang": 1.243, "bond_order": 0.38}]}, {"point": "intermediate 2", "what": "an adduct", "molecules": "Si₃H₁₀NO₃F + H₃PO₄ + 3 H₂O", "free_energy_at_25_C_kJ_per_mol": {"ωB97M-V": 25.9, "PBE0-D3(BJ)": 27.7, "r²SCAN-D4": 20.1, "LC-ωPBE-D3(BJ)": 29.5, "ωB97M-V in C-PCM": 26.2}, "energy_without_thermal_terms_by_ωB97M-V_kJ_per_mol": -56.0, "centre": "Si2", "centre's_charge": 1.88, "centre's_neighbours": [{"atoms": "Si2–N5", "group": "N(Si)(Si), which leaves", "length_ang": 1.74, "bond_order": 0.72, "charge": -1.33, "hydrogen_bonds_accepted": 0}, {"atoms": "Si2–O1", "group": "OH", "length_ang": 1.686, "bond_order": 0.67, "charge": -0.85, "hydrogen_bonds_accepted": 1, "angle_from_the_leaving_atom": 119}, {"atoms": "Si2–O3", "group": "OH", "length_ang": 1.673, "bond_order": 0.7, "charge": -0.87, "hydrogen_bonds_accepted": 1, "angle_from_the_leaving_atom": 121}, {"atoms": "Si2–O4", "group": "OH₂", "length_ang": 1.864, "bond_order": 0.41, "charge": -0.7, "hydrogen_bonds_accepted": 0, "angle_from_the_leaving_atom": 90}, {"atoms": "Si2–F8", "group": "F", "length_ang": 1.714, "bond_order": 0.49, "charge": -0.63, "hydrogen_bonds_accepted": 0, "angle_from_the_leaving_atom": 93}]}, {"point": "saddle 3", "what": "Between the two ends of its descents, H26 moves from O13 to N5.", "unstable_mode_per_cm": "1008i", "that_mode_mostly_changes": ["N5–H26", "O13–H26"], "free_energy_at_25_C_kJ_per_mol": {"ωB97M-V": 48.0, "PBE0-D3(BJ)": 46.0, "r²SCAN-D4": 37.7, "LC-ωPBE-D3(BJ)": 46.2, "ωB97M-V in C-PCM": 53.3}, "energy_without_thermal_terms_by_ωB97M-V_kJ_per_mol": -30.1, "centre": "Si2", "centre's_charge": 1.88, "centre's_neighbours": [{"atoms": "Si2–N5", "group": "N(Si)(Si), which leaves", "length_ang": 1.814, "bond_order": 0.6, "charge": -1.23, "hydrogen_bonds_accepted": 1}, {"atoms": "Si2–O1", "group": "OH", "length_ang": 1.652, "bond_order": 0.74, "charge": -0.88, "hydrogen_bonds_accepted": 1, "angle_from_the_leaving_atom": 117}, {"atoms": "Si2–O3", "group": "OH₂", "length_ang": 1.904, "bond_order": 0.4, "charge": -0.71, "hydrogen_bonds_accepted": 0, "angle_from_the_leaving_atom": 86}, {"atoms": "Si2–O4", "group": "OH", "length_ang": 1.654, "bond_order": 0.75, "charge": -0.9, "hydrogen_bonds_accepted": 0, "angle_from_the_leaving_atom": 120}, {"atoms": "Si2–F8", "group": "F", "length_ang": 1.694, "bond_order": 0.51, "charge": -0.62, "hydrogen_bonds_accepted": 0, "angle_from_the_leaving_atom": 92}], "other_changing_bonds": [{"atoms": "N5–H26", "length_ang": 1.303, "bond_order": 0.4}, {"atoms": "O13–H26", "length_ang": 1.21, "bond_order": 0.42}]}, {"point": "intermediate 3", "what": "an adduct", "molecules": "Si₃H₁₁NO₃F⁺ + H₂PO₄⁻ + 3 H₂O", "free_energy_at_25_C_kJ_per_mol": {"ωB97M-V": 35.4, "PBE0-D3(BJ)": 35.4, "r²SCAN-D4": 28.9, "LC-ωPBE-D3(BJ)": 35.5, "ωB97M-V in C-PCM": 40.7}, "energy_without_thermal_terms_by_ωB97M-V_kJ_per_mol": -46.9, "centre": "Si2", "centre's_charge": 1.91, "centre's_neighbours": [{"atoms": "Si2–N5", "group": "NH(Si)(Si), which leaves", "length_ang": 1.983, "bond_order": 0.43, "charge": -1.09, "hydrogen_bonds_accepted": 0}, {"atoms": "Si2–O1", "group": "OH₂", "length_ang": 1.814, "bond_order": 0.49, "charge": -0.73, "hydrogen_bonds_accepted": 0, "angle_from_the_leaving_atom": 175}, {"atoms": "Si2–O3", "group": "OH", "length_ang": 1.647, "bond_order": 0.73, "charge": -0.89, "hydrogen_bonds_accepted": 0, "angle_from_the_leaving_atom": 87}, {"atoms": "Si2–O4", "group": "OH", "length_ang": 1.638, "bond_order": 0.74, "charge": -0.89, "hydrogen_bonds_accepted": 1, "angle_from_the_leaving_atom": 88}, {"atoms": "Si2–F8", "group": "F", "length_ang": 1.629, "bond_order": 0.59, "charge": -0.59, "hydrogen_bonds_accepted": 0, "angle_from_the_leaving_atom": 88}]}, {"point": "saddle 4", "what": "Between the two ends of its descents, H28 moves from O3 to O9.", "unstable_mode_per_cm": "623i", "that_mode_mostly_changes": ["O3–H28", "O9–H28"], "free_energy_at_25_C_kJ_per_mol": {"ωB97M-V": 41.9, "PBE0-D3(BJ)": 41.7, "r²SCAN-D4": 34.8, "LC-ωPBE-D3(BJ)": 41.1, "ωB97M-V in C-PCM": 47.5}, "energy_without_thermal_terms_by_ωB97M-V_kJ_per_mol": -38.1, "centre": "Si2", "centre's_charge": 1.89, "centre's_neighbours": [{"atoms": "Si2–N5", "group": "NH(Si)(Si), which leaves", "length_ang": 1.879, "bond_order": 0.52, "charge": -1.11, "hydrogen_bonds_accepted": 0}, {"atoms": "Si2–O1", "group": "OH", "length_ang": 1.645, "bond_order": 0.76, "charge": -0.9, "hydrogen_bonds_accepted": 1, "angle_from_the_leaving_atom": 113}, {"atoms": "Si2–O3", "group": "OH", "length_ang": 1.816, "bond_order": 0.47, "charge": -0.78, "hydrogen_bonds_accepted": 1, "angle_from_the_leaving_atom": 85}, {"atoms": "Si2–O4", "group": "OH", "length_ang": 1.658, "bond_order": 0.75, "charge": -0.9, "hydrogen_bonds_accepted": 0, "angle_from_the_leaving_atom": 122}, {"atoms": "Si2–F8", "group": "F", "length_ang": 1.702, "bond_order": 0.5, "charge": -0.62, "hydrogen_bonds_accepted": 0, "angle_from_the_leaving_atom": 88}], "other_changing_bonds": [{"atoms": "O3–H28", "length_ang": 1.21, "bond_order": 0.41}, {"atoms": "O9–H28", "length_ang": 1.198, "bond_order": 0.42}]}, {"point": "intermediate 4", "what": "an adduct", "molecules": "Si₃H₁₀NO₃F + H₃PO₄ + 3 H₂O", "free_energy_at_25_C_kJ_per_mol": {"ωB97M-V": 7.0, "PBE0-D3(BJ)": 9.0, "r²SCAN-D4": 4.6, "LC-ωPBE-D3(BJ)": 6.6, "ωB97M-V in C-PCM": 10.6}, "energy_without_thermal_terms_by_ωB97M-V_kJ_per_mol": -75.1, "centre": "Si2", "centre's_charge": 1.9, "centre's_neighbours": [{"atoms": "Si2–N5", "group": "NH(Si)(Si), which leaves", "length_ang": 2.055, "bond_order": 0.37, "charge": -1.1, "hydrogen_bonds_accepted": 0}, {"atoms": "Si2–O1", "group": "OH", "length_ang": 1.658, "bond_order": 0.73, "charge": -0.89, "hydrogen_bonds_accepted": 0, "angle_from_the_leaving_atom": 84}, {"atoms": "Si2–O3", "group": "OH", "length_ang": 1.681, "bond_order": 0.66, "charge": -0.86, "hydrogen_bonds_accepted": 1, "angle_from_the_leaving_atom": 85}, {"atoms": "Si2–O4", "group": "OH", "length_ang": 1.661, "bond_order": 0.7, "charge": -0.89, "hydrogen_bonds_accepted": 1, "angle_from_the_leaving_atom": 91}, {"atoms": "Si2–F8", "group": "F", "length_ang": 1.684, "bond_order": 0.54, "charge": -0.63, "hydrogen_bonds_accepted": 0, "angle_from_the_leaving_atom": 176}]}, {"point": "saddle 5", "what": "Between the two ends of its descents, Si2–N5 breaks.", "unstable_mode_per_cm": "203i", "that_mode_mostly_changes": ["Si2–N5"], "free_energy_at_25_C_kJ_per_mol": {"ωB97M-V": 8.3, "PBE0-D3(BJ)": 11.6, "r²SCAN-D4": 5.6, "LC-ωPBE-D3(BJ)": 12.0, "ωB97M-V in C-PCM": 11.1}, "energy_without_thermal_terms_by_ωB97M-V_kJ_per_mol": -69.5, "centre": "Si2", "centre's_charge": 1.94, "centre's_neighbours": [{"atoms": "Si2–N5", "group": "NH(Si)(Si), which leaves", "length_ang": 2.367, "bond_order": 0.22, "charge": -1.14, "hydrogen_bonds_accepted": 0}, {"atoms": "Si2–O1", "group": "OH", "length_ang": 1.642, "bond_order": 0.75, "charge": -0.89, "hydrogen_bonds_accepted": 0, "angle_from_the_leaving_atom": 80}, {"atoms": "Si2–O3", "group": "OH", "length_ang": 1.663, "bond_order": 0.68, "charge": -0.86, "hydrogen_bonds_accepted": 1, "angle_from_the_leaving_atom": 81}, {"atoms": "Si2–O4", "group": "OH", "length_ang": 1.639, "bond_order": 0.74, "charge": -0.89, "hydrogen_bonds_accepted": 1, "angle_from_the_leaving_atom": 86}, {"atoms": "Si2–F8", "group": "F", "length_ang": 1.652, "bond_order": 0.57, "charge": -0.61, "hydrogen_bonds_accepted": 0, "angle_from_the_leaving_atom": 177}]}, {"point": "the products' complex", "molecules": "SiH₃O₃F + H₃PO₄ + Si₂H₇N + 3 H₂O", "free_energy_at_25_C_kJ_per_mol": {"ωB97M-V": -30.1, "PBE0-D3(BJ)": -34.7, "r²SCAN-D4": -38.2, "LC-ωPBE-D3(BJ)": -28.1, "ωB97M-V in C-PCM": -26.5}, "energy_without_thermal_terms_by_ωB97M-V_kJ_per_mol": -95.9, "centre": "Si2", "centre's_charge": 2.0, "centre's_neighbours": [{"atoms": "Si2–N5", "group": "NH(Si)(Si), which leaves", "length_ang": 4.517, "bond_order": 0, "charge": -1.17, "hydrogen_bonds_accepted": 1}, {"atoms": "Si2–O1", "group": "OH", "length_ang": 1.641, "bond_order": 0.72, "charge": -0.89, "hydrogen_bonds_accepted": 1}, {"atoms": "Si2–O3", "group": "OH", "length_ang": 1.616, "bond_order": 0.79, "charge": -0.93, "hydrogen_bonds_accepted": 0}, {"atoms": "Si2–O4", "group": "OH", "length_ang": 1.609, "bond_order": 0.8, "charge": -0.93, "hydrogen_bonds_accepted": 0}, {"atoms": "Si2–F8", "group": "F", "length_ang": 1.608, "bond_order": 0.62, "charge": -0.59, "hydrogen_bonds_accepted": 0}]}], "barrier": {"at_25_C_kJ_per_mol": {"ωB97M-V": 58.1, "PBE0-D3(BJ)": 57.2, "r²SCAN-D4": 51.1, "LC-ωPBE-D3(BJ)": 59.3, "ωB97M-V in C-PCM": 62.8}, "range_over_the_methods_kJ_per_mol": 11.7, "that_range_as_percent_of_ωB97M-V's_barrier": 20, "by_ωB97M-V_it_runs": "from the separate reactants to saddle 1", "its_parts_by_ωB97M-V_kJ_per_mol": {"energy_in_a_vacuum": -74.9, "the_continuum": 54.6, "zero_point_energy": 16.0, "thermal_enthalpy": -5.2, "minus_T_times_entropy": 67.6}, "the_same_rise_by_the_structures'_B3LYP-D4_kJ_per_mol": 60.6}, "rates": [{"celsius": 25, "barrier_by_ωB97M-V_kJ_per_mol": 58.1, "log10_of_the_rate_per_second_with_1_mol_per_L_of_etchant_with_its_parts_together": {"ωB97M-V": 2.6, "PBE0-D3(BJ)": 2.8, "r²SCAN-D4": 3.8, "LC-ωPBE-D3(BJ)": 2.4, "ωB97M-V in C-PCM": 1.8}}, {"celsius": 80, "barrier_by_ωB97M-V_kJ_per_mol": 70.8, "log10_of_the_rate_per_second_with_1_mol_per_L_of_etchant_with_its_parts_together": {"ωB97M-V": 2.4, "PBE0-D3(BJ)": 2.5, "r²SCAN-D4": 3.4, "LC-ωPBE-D3(BJ)": 2.2, "ωB97M-V in C-PCM": 1.7}}, {"celsius": 160, "barrier_by_ωB97M-V_kJ_per_mol": 89.5, "log10_of_the_rate_per_second_with_1_mol_per_L_of_etchant_with_its_parts_together": {"ωB97M-V": 2.2, "PBE0-D3(BJ)": 2.3, "r²SCAN-D4": 3.0, "LC-ωPBE-D3(BJ)": 2.0, "ωB97M-V in C-PCM": 1.6}}], "another_path": {"mechanism": "associative: the centre takes a new group, and the bond breaks afterwards", "points": ["the reactants' complex", {"point": "saddle 6", "what": "Between the two ends of its descents, Si2–F8 forms and H27 moves from F8 to O9.", "unstable_mode_per_cm": "228i", "that_mode_mostly_changes": ["F8–H27", "O9–H27", "Si2–F8"], "free_energy_at_25_C_kJ_per_mol": {"ωB97M-V": 65.8, "PBE0-D3(BJ)": 65.8, "r²SCAN-D4": 58.8, "LC-ωPBE-D3(BJ)": 66.1, "ωB97M-V in C-PCM": 66.8}, "energy_without_thermal_terms_by_ωB97M-V_kJ_per_mol": -2.7, "centre": "Si2", "centre's_charge": 1.88, "centre's_neighbours": [{"atoms": "Si2–N5", "group": "NH(Si)(Si), which leaves", "length_ang": 1.876, "bond_order": 0.5, "charge": -1.1, "hydrogen_bonds_accepted": 0}, {"atoms": "Si2–O1", "group": "OH", "length_ang": 1.628, "bond_order": 0.77, "charge": -0.89, "hydrogen_bonds_accepted": 0, "angle_from_the_leaving_atom": 95}, {"atoms": "Si2–O3", "group": "OH", "length_ang": 1.616, "bond_order": 0.79, "charge": -0.92, "hydrogen_bonds_accepted": 0, "angle_from_the_leaving_atom": 97}, {"atoms": "Si2–O4", "group": "OH", "length_ang": 1.621, "bond_order": 0.79, "charge": -0.91, "hydrogen_bonds_accepted": 0, "angle_from_the_leaving_atom": 99}, {"atoms": "Si2–F8", "group": "F", "length_ang": 2.397, "bond_order": 0.16, "charge": -0.63, "hydrogen_bonds_accepted": 1, "angle_from_the_leaving_atom": 173}], "other_changing_bonds": [{"atoms": "F8–H27", "length_ang": 1.201, "bond_order": 0.35}, {"atoms": "O9–H27", "length_ang": 1.152, "bond_order": 0.48}]}, "intermediate 4", "saddle 5", "the products' complex"], "barrier_at_25_C_kJ_per_mol": {"ωB97M-V": 65.8, "PBE0-D3(BJ)": 65.8, "r²SCAN-D4": 58.8, "LC-ωPBE-D3(BJ)": 66.1, "ωB97M-V in C-PCM": 66.8}}, "net_reaction": {"about": "That bond's reaction with the neutral reagent, between separate molecules in the continuum with no explicit water, each at 1 mol/L but for water, which is pure. Against eight measured equilibria, ωB97M-V's net reactions are 28 kJ/mol (109%) too favourable for the four in which HF replaces a borate's OH, and 6 (47%) off on average for the rest. Against the NBS tables (Wagman et al., J. Phys. Chem. Ref. Data 11, Suppl. 2, 1982), ωB97M-V in SMD hydrates a lone HF 14 kJ/mol (43%) too weakly, and a water 4 kJ/mol (16%) too strongly, which by itself makes the side with HF too high.", "smiles": "F + O[Si](O)(O)N([SiH3])[SiH3] >> O[Si](O)(O)F + [SiH3]N[SiH3]", "free_energy_at_25_C_kJ_per_mol": {"ωB97M-V": -73.8, "PBE0-D3(BJ)": -70.1, "r²SCAN-D4": -79.3, "LC-ωPBE-D3(BJ)": -67.3, "CCSD(T)": -74.5, "ωB97M-V in C-PCM": -73.9}, "energy_without_thermal_terms_by_ωB97M-V_kJ_per_mol": -60.0}, "other_saddles_or_held_points": {"about": "These are the structures' own B3LYP-D4 energies, with no thermal terms, above the reactants' complex. None is on the paths above.", "list": [{"between": ["the reactants' complex", "intermediate 2"], "is_a_saddle": true, "energy_kJ_per_mol": 77.3, "changing_bonds_ang": ["O–H 1.49", "Si–F 2.21", "F–H 1.27", "O–H 1.03", "O–H 1.49", "O–H 1.10", "O–H 1.04"]}]}, "starts_in_the_search": 9037, "series": ["Si–N(SiH₃)₂, with NH₂ or OH on the centre, in which what changes is the number of OH groups on the centre", "Si(OH)₃ bound to N, in which what changes is the group that leaves", "Si(OH)₃ bound to SiH₃ through a bridge, in which what changes is the bridge", "Si(OH)₃–N(SiH₃)₂ with each etchant"], "structures_ang": {"the separate cluster": ["O 1.370 1.654 0.759", "Si 0.498 1.068 -0.501", "O 1.405 0.837 -1.848", "O -0.605 2.141 -1.068", "N -0.192 -0.372 0.126", "Si 0.093 -0.876 1.779", "Si -1.209 -1.384 -0.876", "H 1.863 2.482 0.658", "H 2.133 0.199 -1.802", "H -1.312 2.427 -0.471", "H 1.529 -1.132 2.041", "H -0.408 0.120 2.756", "H -0.659 -2.144 1.958", "H -0.630 -2.744 -1.007", "H -2.565 -1.513 -0.288", "H -1.310 -0.761 -2.216"], "the reactants' complex": ["O -0.989 0.594 -0.221", "Si -0.778 -0.898 0.467", "O 0.217 -0.806 1.749", "O -0.242 -1.843 -0.758", "N -2.237 -1.563 1.075", "Si -3.616 -1.798 0.028", "Si -2.377 -2.034 2.753", "F 2.584 0.196 1.510", "O -0.167 1.190 -2.597", "P 1.391 1.043 -2.668", "O 1.694 -0.421 -2.216", "O 2.168 2.075 -1.929", "O 1.728 1.188 -4.204", "O -0.487 2.812 1.244", "O 3.588 -0.836 -0.650", "O 2.066 2.374 0.629", "H -0.904 1.400 0.348", "H 1.141 -0.439 1.661", "H 0.420 -1.447 -1.363", "H -3.945 -3.239 -0.112", "H -3.291 -1.241 -1.306", "H -4.811 -1.106 0.571", "H -3.741 -2.600 2.914", "H -2.231 -0.880 3.672", "H -1.386 -3.072 3.124", "H 2.304 1.419 1.043", "H -0.555 0.967 -1.684", "H 2.528 -0.592 -1.585", "H 1.294 0.550 -4.799", "H -0.863 3.648 0.922", "H -0.692 2.782 2.193", "H 3.252 -0.497 0.227", "H 3.727 -1.789 -0.533", "H 2.093 2.275 -0.385", "H 1.119 2.588 0.881"], "saddle 1": ["O -1.017 0.537 1.462", "Si -1.125 -1.068 0.982", "O 0.036 -1.694 -0.037", "O -1.893 -2.105 2.014", "N -2.374 -0.833 -0.238", "Si -3.679 0.263 0.096", "Si -2.317 -1.732 -1.721", "F 0.436 -1.261 2.396", "O 1.335 4.259 -0.412", "P 1.214 2.699 -0.203", "O -0.315 2.359 -0.220", "O 1.889 2.336 1.073", "O 1.848 2.091 -1.495", "O 3.583 -1.201 -0.148", "O 1.573 -0.435 -1.866", "O 2.504 -0.036 1.872", "H -0.493 0.684 2.265", "H 0.791 -2.102 0.414", "H -1.361 -2.345 2.788", "H -3.366 1.668 -0.277", "H -4.022 0.247 1.540", "H -4.882 -0.140 -0.675", "H -3.607 -1.536 -2.433", "H -2.136 -3.187 -1.487", "H -1.240 -1.282 -2.640", "H 2.958 -0.503 1.078", "H 0.976 4.608 -1.248", "H -0.614 1.651 0.445", "H 1.703 1.091 -1.652", "H 4.453 -0.835 -0.370", "H 2.993 -0.965 -0.902", "H 0.885 -0.857 -1.290", "H 1.385 -0.717 -2.775", "H 2.241 0.896 1.557", "H 1.639 -0.558 2.107"], "intermediate 1": ["O -0.893 -0.354 -0.984", "Si -0.655 -1.477 0.278", "O 0.947 -1.998 0.515", "O -0.325 -0.112 1.355", "N -2.001 -2.040 1.237", "Si -2.744 -0.941 2.370", "Si -2.627 -3.649 0.991", "F -0.884 -2.774 -0.852", "O 1.478 0.538 -1.813", "P 2.563 0.972 -0.756", "O 2.201 2.231 -0.037", "O 3.890 1.094 -1.564", "O 2.830 -0.244 0.193", "O -0.170 2.337 0.941", "O 4.452 3.355 -2.679", "O -1.918 2.218 -0.952", "H -1.209 -0.780 -1.796", "H 1.175 -2.813 0.042", "H 0.216 -0.334 2.127", "H -1.948 -0.717 3.603", "H -3.068 0.371 1.759", "H -4.033 -1.551 2.792", "H -1.552 -4.670 0.993", "H -3.431 -3.799 -0.249", "H -3.527 -3.962 2.132", "H 2.092 -0.934 0.325", "H 0.563 0.301 -1.478", "H 4.080 1.999 -1.993", "H -0.262 1.307 1.154", "H 0.766 2.401 0.540", "H -1.694 2.641 -1.796", "H 4.310 4.105 -2.079", "H 3.879 3.536 -3.443", "H -0.835 2.473 0.183", "H -1.668 1.270 -1.059"], "saddle 2": ["O -1.240 -0.512 -1.251", "Si -0.436 -1.485 -0.114", "O 1.248 -1.729 -0.218", "O -0.160 -0.047 0.844", "N -1.372 -2.296 1.127", "Si -1.922 -1.366 2.492", "Si -1.778 -3.980 0.941", "F -0.646 -2.850 -1.185", "O 1.897 1.637 -2.427", "P 0.683 2.461 -2.118", "O 0.697 3.042 -0.685", "O -0.678 1.732 -2.363", "O 0.521 3.658 -3.153", "O -1.046 2.345 0.823", "O 2.910 0.179 -0.616", "O 2.539 2.004 1.159", "H -1.628 -1.025 -1.976", "H 1.505 -2.518 -0.718", "H 0.623 -0.059 1.411", "H -0.839 -0.967 3.428", "H -2.681 -0.153 2.098", "H -2.861 -2.221 3.266", "H -0.589 -4.827 0.677", "H -2.795 -4.243 -0.110", "H -2.361 -4.451 2.225", "H 1.296 4.241 -3.221", "H 2.516 0.728 -1.397", "H -0.847 0.856 -1.865", "H -0.794 1.355 0.857", "H -0.196 2.770 0.021", "H 1.948 2.521 0.567", "H 2.258 -0.593 -0.438", "H 2.850 0.825 0.174", "H -1.928 2.396 0.419", "H 3.305 2.574 1.327"], "intermediate 2": ["O -0.879 -0.645 -1.350", "Si -0.207 -1.552 -0.098", "O 1.457 -1.667 0.037", "O -0.053 0.048 0.846", "N -1.247 -2.187 1.143", "Si -1.160 -1.598 2.783", "Si -2.325 -3.503 0.752", "F -0.304 -2.979 -1.041", "O 2.050 1.872 -2.390", "P 0.719 2.597 -2.041", "O 0.639 3.133 -0.652", "O -0.485 1.671 -2.428", "O 0.607 3.802 -3.059", "O -1.573 2.124 0.660", "O 3.150 0.348 -0.722", "O 1.940 1.725 1.294", "H -1.177 -1.184 -2.099", "H 1.816 -2.500 -0.304", "H 0.803 0.528 1.047", "H 0.240 -1.408 3.229", "H -1.912 -0.338 3.006", "H -1.768 -2.636 3.656", "H -1.659 -4.830 0.718", "H -3.007 -3.274 -0.545", "H -3.371 -3.558 1.805", "H 0.631 3.569 -4.004", "H 2.481 1.216 -1.692", "H -0.584 0.787 -1.937", "H -0.754 0.776 0.747", "H -0.886 2.642 0.178", "H 1.527 2.389 0.689", "H 2.570 -0.432 -0.547", "H 3.046 0.871 0.102", "H -2.321 2.061 0.047", "H 1.997 2.135 2.169"], "saddle 3": ["O -1.673 0.412 -0.540", "Si -0.312 0.876 -1.355", "O 0.375 -0.900 -1.355", "O -0.180 0.760 -3.000", "N 1.131 1.310 -0.347", "Si 1.129 2.974 0.343", "Si 2.726 0.794 -1.007", "F -0.827 2.489 -1.394", "O 0.194 -2.089 0.972", "P 0.387 -1.213 2.176", "O -0.942 -0.936 2.967", "O 1.281 -2.032 3.203", "O 1.062 0.126 1.863", "O -2.241 -2.258 -0.235", "O -1.103 -2.559 -2.723", "O -2.240 1.093 2.036", "H -1.895 -0.547 -0.453", "H -2.069 0.974 1.069", "H -0.441 1.559 -3.481", "H -0.128 3.198 1.081", "H 2.257 2.997 1.303", "H 1.368 3.991 -0.700", "H 3.686 1.861 -0.643", "H 3.128 -0.478 -0.376", "H 2.660 0.671 -2.475", "H 1.058 0.633 0.764", "H -0.086 -1.532 -1.996", "H 0.370 -1.380 -0.468", "H 1.457 -1.583 4.049", "H -3.021 -2.523 0.273", "H -1.462 -2.383 0.356", "H -0.716 -3.433 -2.891", "H -1.672 -2.671 -1.928", "H -1.466 -0.121 2.639", "H -1.794 1.922 2.272"], "intermediate 3": ["O 1.541 -0.330 1.351", "Si 0.034 0.674 1.239", "O -0.465 0.222 2.742", "O -0.536 -0.012 -0.135", "N -1.535 1.887 1.202", "Si -1.754 2.825 2.742", "Si -3.050 1.037 0.655", "F 0.980 1.986 1.053", "O 0.540 -1.150 -3.624", "P 1.261 -2.057 -2.533", "O 1.354 -3.471 -3.287", "O 2.679 -1.628 -2.300", "O 0.372 -2.176 -1.312", "O 1.172 -2.864 1.136", "O -0.476 1.090 -2.663", "O 3.339 0.080 -0.393", "H 1.432 -1.349 1.357", "H 0.127 -0.336 3.267", "H -0.138 -0.844 -0.532", "H -2.599 2.013 3.636", "H -2.453 4.074 2.367", "H -0.433 3.122 3.322", "H -3.089 1.034 -0.816", "H -3.076 -0.307 1.255", "H -4.174 1.844 1.188", "H 1.994 -3.379 1.153", "H 0.148 -0.289 -3.275", "H 3.296 0.976 -0.762", "H 0.493 -3.886 -3.465", "H 0.922 -2.781 0.176", "H -1.313 2.571 0.464", "H -1.371 1.257 -2.995", "H -0.595 0.827 -1.722", "H 3.095 -0.535 -1.144", "H 2.280 -0.125 0.654"], "saddle 4": ["O -1.530 0.995 -0.965", "Si -0.244 0.678 -1.940", "O -0.251 -1.112 -1.640", "O -0.345 0.324 -3.557", "N 1.401 0.672 -1.031", "Si 2.139 2.305 -0.679", "Si 2.607 -0.529 -1.714", "F -0.001 2.333 -2.250", "O -0.498 -2.250 0.468", "P 0.218 -1.688 1.703", "O -0.760 -1.715 2.934", "O 1.293 -2.800 2.074", "O 0.839 -0.338 1.488", "O -0.935 1.825 1.685", "O -3.064 -0.946 0.171", "O -2.652 0.073 2.759", "H -2.068 0.240 -0.610", "H -2.114 0.856 2.457", "H -0.326 1.093 -4.145", "H 1.149 3.175 -0.028", "H 3.239 2.004 0.266", "H 2.689 2.844 -1.935", "H 3.926 0.126 -1.580", "H 2.540 -1.751 -0.896", "H 2.290 -0.756 -3.132", "H 1.173 0.268 -0.076", "H -0.593 -1.663 -2.360", "H -0.367 -1.685 -0.580", "H 1.871 -2.580 2.825", "H -0.227 1.145 1.732", "H -1.216 1.762 0.748", "H -2.380 -1.634 0.268", "H -3.144 -0.583 1.079", "H -1.513 -1.034 2.915", "H -3.145 0.347 3.547"], "intermediate 4": ["O 1.985 0.994 2.728", "Si 1.613 1.184 1.124", "O 2.270 0.215 -0.084", "O 0.335 2.129 0.642", "N 0.347 -0.402 1.452", "Si 1.167 -2.007 1.330", "Si -0.609 -0.215 2.971", "F 2.732 2.423 0.898", "O -1.477 -0.538 -3.267", "P -0.653 0.314 -2.263", "O 0.780 -0.350 -2.241", "O -1.224 0.416 -0.879", "O -0.559 1.688 -3.000", "O 0.657 3.539 -1.687", "O -2.928 -1.648 -0.109", "O -2.223 -2.825 -2.432", "H 2.625 1.630 3.081", "H 3.105 0.540 -0.456", "H 0.606 3.187 -0.765", "H 0.350 -2.958 2.124", "H 2.513 -1.912 1.922", "H 1.183 -2.432 -0.080", "H -1.862 -0.981 2.777", "H -0.919 1.208 3.197", "H 0.166 -0.806 4.078", "H -0.315 -0.356 0.654", "H -1.744 -1.488 -2.957", "H -2.339 -0.879 -0.286", "H -2.494 -2.559 -1.513", "H 0.178 4.382 -1.673", "H -2.626 -2.012 0.738", "H -0.087 2.445 -2.494", "H 1.348 -0.148 -1.442", "H -0.421 1.659 0.230", "H -1.481 -3.440 -2.319"], "saddle 5": ["O 1.989 1.034 2.691", "Si 1.704 1.309 1.098", "O 2.333 0.287 -0.054", "O 0.339 2.086 0.627", "N 0.311 -0.572 1.451", "Si 1.243 -2.079 1.328", "Si -0.633 -0.346 2.936", "F 2.749 2.573 0.897", "O -1.383 -0.592 -3.268", "P -0.576 0.294 -2.283", "O 0.850 -0.382 -2.202", "O -1.175 0.459 -0.917", "O -0.450 1.638 -3.070", "O 0.537 3.589 -1.704", "O -3.085 -1.411 -0.153", "O -2.270 -2.783 -2.328", "H 2.606 1.651 3.117", "H 3.200 0.540 -0.412", "H 0.511 3.225 -0.788", "H 0.520 -3.150 2.064", "H 2.568 -1.903 1.956", "H 1.355 -2.469 -0.091", "H -1.889 -1.132 2.827", "H -0.977 1.077 3.127", "H 0.162 -0.866 4.069", "H -0.310 -0.498 0.631", "H -1.704 -1.510 -2.909", "H -2.427 -0.699 -0.325", "H -2.593 -2.444 -1.451", "H -0.033 4.373 -1.688", "H -2.888 -1.733 0.740", "H -0.071 2.434 -2.547", "H 1.411 -0.136 -1.414", "H -0.356 1.553 0.169", "H -1.567 -3.419 -2.123"], "the products' complex": ["O 2.947 -1.206 1.927", "Si 1.891 -0.089 2.502", "O 2.244 1.405 1.995", "O 0.394 -0.622 2.243", "N -1.530 1.588 0.075", "Si -1.869 2.150 1.690", "Si -2.398 2.001 -1.377", "F 2.061 -0.027 4.100", "O 1.739 -0.328 -1.362", "P 0.513 -1.306 -1.384", "O -0.212 -1.040 -2.744", "O 1.144 -2.729 -1.523", "O -0.392 -1.153 -0.204", "O 1.221 2.052 -0.405", "O 2.330 -3.550 0.604", "O -2.703 -1.707 -2.968", "H 3.874 -0.960 1.785", "H 1.910 1.716 1.114", "H 0.101 -0.854 1.315", "H -2.680 3.385 1.571", "H -0.615 2.460 2.416", "H -2.625 1.143 2.478", "H -1.472 1.982 -2.536", "H -3.505 1.048 -1.664", "H -2.961 3.360 -1.208", "H 0.237 2.072 -0.276", "H 1.547 0.616 -1.057", "H -2.891 -2.574 -2.573", "H -1.189 -1.320 -2.800", "H 1.458 2.850 -0.903", "H -1.173 0.619 0.048", "H 1.604 -3.082 -0.677", "H 1.737 -4.069 1.170", "H -3.284 -1.087 -2.497", "H 2.547 -2.742 1.125"], "saddle 6": ["O -0.256 2.820 -2.518", "Si -0.289 1.771 -1.273", "O 1.044 0.926 -0.923", "O -1.725 1.153 -0.842", "N -0.106 3.077 0.061", "Si 0.967 4.496 -0.406", "Si 0.404 2.324 1.661", "F -0.479 0.319 -3.171", "O -0.669 -1.978 -2.706", "P -0.425 -2.262 -1.219", "O -0.513 -3.817 -1.060", "O -1.670 -1.611 -0.470", "O 0.858 -1.696 -0.670", "O 1.117 -2.206 1.988", "O 0.334 -4.712 1.210", "O -1.546 -1.635 2.107", "H -0.306 2.407 -3.396", "H 1.027 -0.072 -0.859", "H -1.827 0.179 -0.757", "H 2.143 3.929 -1.086", "H 0.167 5.406 -1.240", "H 1.346 5.128 0.876", "H -0.107 3.243 2.697", "H -0.204 0.989 1.761", "H 1.878 2.298 1.643", "H -2.016 -2.394 2.486", "H -0.581 -0.862 -2.977", "H 1.063 -5.344 1.115", "H -1.050 3.471 0.209", "H 1.895 -1.865 2.453", "H 1.188 -1.913 1.045", "H -0.167 -4.194 -0.173", "H 0.731 -3.909 1.625", "H -1.639 -1.644 0.553", "H -0.586 -1.820 2.256"]}, "run_times": ["search by a learned potential (OrbMol-v2) plus a model of solvation (35 atoms): 1,124 s on 32 vCPUs (AMD EPYC).", "convergence of saddles, with the descents to their ends, by B3LYP-D4 in C-PCM water, in PySCF, 7 runs (35 atoms): 984 to 2,758 s each on 16 vCPUs (AMD EPYC, Intel Xeon).", "relaxation of the lowest candidates by B3LYP-D4 in C-PCM water, in PySCF, 6 runs (35 atoms): 646 to 1,175 s each on 16 vCPUs (AMD EPYC, Intel Xeon).", "vibrations by B3LYP-D4 in C-PCM water, in PySCF, 12 runs (35 atoms): 1,334 to 2,212 s each on 32 vCPUs (AMD EPYC, Intel Xeon).", "def2-TZVPD single points in PySCF, in four functionals in SMD water, and in ωB97M-V also in C-PCM and a vacuum, 14 runs (35 atoms): 1,041 to 1,800 s each on 8 vCPUs (AMD EPYC, Intel Xeon).", "search by a learned potential (OrbMol-v2) plus a model of solvation, 2 runs (16 to 19 atoms): 198 to 689 s each on 16 vCPUs (AMD EPYC, Intel Xeon).", "relaxation of the lowest candidates by B3LYP-D4 in C-PCM water, in PySCF, 4 runs (2 to 16 atoms): 12 to 279 s each on 4 vCPUs (AMD EPYC, Intel Xeon).", "vibrations by B3LYP-D4 in C-PCM water, in PySCF, 2 runs (16 to 19 atoms): 222 to 299 s each on 16 vCPUs (AMD EPYC, Intel Xeon).", "relaxation of the lowest candidates by B3LYP-D4 in C-PCM water, in PySCF (19 atoms): 320 s on 8 vCPUs (AMD EPYC).", "search by a learned potential (OrbMol-v2) plus a model of solvation, 3 runs (2 to 10 atoms): 11 to 142 s each on 4 vCPUs (AMD EPYC).", "vibrations by B3LYP-D4 in C-PCM water, in PySCF, 3 runs (2 to 10 atoms): 7 to 86 s each on 4 vCPUs (AMD EPYC).", "def2-TZVPD single points in PySCF, in four functionals in SMD water, and in ωB97M-V also in C-PCM and a vacuum, 5 runs (2 to 19 atoms): 11 to 360 s each on 4 vCPUs (AMD EPYC)."]}